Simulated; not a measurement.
{"film": "amorphous sp²-bonded BN", "guest": "Ir", "charge": "0", "method": "Plane-wave PAW DFT in our DFT code, at Γ, in fixed periodic cells with one added atom of the guest. Many starts were proposed by a learned potential, and r²SCAN found every structure here, with a cutoff of 330 eV, coarse grids and a held total spin. Energies are single points at those structures, with a free spin and the program's search for lower electronic states, in r²SCAN, r²SCAN+rVV10 and PBEsol at 570 eV, and in HSE06 and DD-PBE0 at 510 eV. (The cutoffs are smooth, and the program's warnings quote their upper ends, 10% higher.) Another method may prefer another site, spin or path than r²SCAN's. DD-PBE0 is PBE0 with 1/ε∞ of exact exchange, here 0.27. A full shell with a wide gap was tested for a magnetic state only in r²SCAN. There is no spin–orbit coupling, and no thermal or zero-point term. A cell's highest filled and lowest empty Kohn–Sham levels are given where they lie at the guest, shifted for its images, which can put them outside the gap.", "cells": "The film is modelled by 5 periodic cells, with no surface, which were chosen from 12 for a low energy and a wide gap. Each was built from chosen groups, with no dangling bond, by Wooten, Winer and Weaire's bond switching on our own rough springs, at a chosen 2.1 g/cm³, so its chemistry is assumed, and a deposited film has more defects. The learned potential PET-MAD-S 1.6 then relaxed each, with or without a brief anneal, and kept whichever of 20 or more local disturbances lowered it, and r²SCAN+rVV10 relaxed it to zero stress. This record uses 3 of them.", "check_against_measurements": "This film and charge haven't been checked. In the method's main check, which it missed, singly charged ions' barriers in SiO₂ and As₂Se₃ were about a quarter too low. Six looser comparisons were from 56% too low to 31% too high, and four disputed or doubtful measurements were missed by factors of 2 to 9.", "known_errors": "Cells' barriers scatter by a median 21% of their mean. A missed chain leaves a barrier too high, and a missed site too low. Searched twice as hard from another seed, 11 barriers under 2.8 eV moved by a mean of 7% (37% at worst). Higher ones are usually too high: 11 moved by a mean of 12% (39% at worst), mostly downwards. The RPA, at r²SCAN's structures, differed from 113 full shells' barriers by a mean of 4%, and VASP's r²SCAN from 14 barriers by 1%. In cells four times as large, 9 barriers at charge +1 moved by a mean of 1.4%, and 3 other saddles weren't found again. Real films have rarer and deeper traps, and other defects, than a few small cells do.", "film_alone": {"atoms_in_a_cell": {"B": 66, "N": 66}, "density_g_per_cm3": 2.14, "r²SCAN_permittivity_at_Γ_as_a_median_of_three_cells": {"static": 5.74, "optical": 3.69}, "gap_at_Γ_eV": {"r²SCAN": 2.53, "r²SCAN+rVV10": 2.5, "PBEsol": 1.99, "HSE06": 3.39, "DD-PBE0": 4.33}, "flaws_summed_over_these_cells": {"B with 4 bonds": 2}}, "definitions": "A cell's barrier is the highest top on the lowest chain of hops found that takes the guest from its lowest site to a site at least 10 Å away, and counts from the lowest site. The search, in r²SCAN, pulled the guest from the low sites in many directions, ran elastic bands between some of them, converged the saddles that mattered, and relaxed to both sides of each. The other methods were run only at the first site and r²SCAN's one or two highest tops, so they can miss their own highest. It's that atom's own barrier, with no field and no other defect. The charge is the whole cell's, and the barrier has no correction for its images. The film's strain energy is that of its atoms as they stand, with the guest taken away, over the untouched film. Its lasting change compares the last site with the first, each emptied and relaxed. Two of the film's atoms count as bonded up to 0.33 Å over their covalent radii's sum, unless both are Si, Ge, B or P and they share two or more N, O or C neighbours. A bond is listed as broken or made only if their distance also changes by over 0.5 Å, and a metal's contacts with metals, Si or Ge aren't listed.", "this_charge's_mean_energy_over_the_stablest_at_mid-gap_eV": {"r²SCAN": 0.21, "HSE06": 0.04}, "methods_spread_percent_of_r²SCAN's": 5, "methods_agree_on_the_cells'_order": true, "by_cell": {"cell 1": {"search": "9 paths that a learned potential proposed, 1114 pulls (388 of them drawing together atoms of the film that had lost a bond) and 33 bands met 503 sites and 68 converged saddles, in 76,090 force calls, of which the last 472 gained little or nothing. It had gone on from a lower site that was found after it first ended.", "r²SCAN": {"lowest_site": {"film's_bonds_changed": {"broken": {"B–N": 10}, "made": {"B–N": 13}}, "neighbours_Å": "N 1.87, B 2.08, B 2.19, N 2.21, N 2.64", "guest's_Bader_charge_e": 0.18, "cell's_moment_μB": 1.0, "guest's_Hirshfeld_moment_μB": 0.58, "lowest_empty_level": {"over_the_film's_valence_edge_eV": 0.95, "share_on_the_guest": 0.49}, "film's_strain_energy_eV": 2.39}, "highest_top": {"distance_from_the_lowest_site_Å": 3.9, "film's_bonds_changed_since_then": {"broken": {"B–N": 1}, "made": {"B–N": 1}}, "neighbours_Å": "B 2.00, N 2.03, N 2.17, B 2.17, N 2.26, B 2.31", "guest's_Bader_charge_e": 0.03, "cell's_moment_μB": 1.0, "guest's_Hirshfeld_moment_μB": 0.62, "highest_filled_level": {"over_the_film's_valence_edge_eV": 0.68, "share_on_the_guest": 0.42}, "lowest_empty_level": {"over_the_film's_valence_edge_eV": 2.14, "share_on_the_guest": 0.5}, "film's_strain_energy_eV": -0.04}, "hops": [{"top_eV": 2.62, "neighbours_at_the_top_Å": "B 1.91, N 2.16, N 2.23, B 2.30, N 2.57", "next_site_eV": 2.02, "neighbours_there_Å": "B 1.96, N 2.04, N 2.12, N 2.41", "guest_moves_Å": 1.9, "film's_largest_move_Å": 0.6, "lesser_sites_passed": 1}, {"top_eV": 2.44, "neighbours_at_the_top_Å": "B 1.95, N 2.03, B 2.34, N 2.35, N 2.53, N 2.62", "next_site_eV": 1.35, "neighbours_there_Å": "B 1.97, N 2.10, N 2.14, B 2.25, B 2.34", "guest_moves_Å": 1.6, "film's_largest_move_Å": 0.7}, {"neighbours_at_the_top_Å": "B 2.00, N 2.03, N 2.17, B 2.17, N 2.26, B 2.31", "next_site_eV": 1.74, "neighbours_there_Å": "N 1.95, B 2.01, B 2.10, N 2.18, B 2.39", "guest_moves_Å": 1.4, "film's_largest_move_Å": 0.9, "lesser_sites_passed": 2}, {"top_eV": 3.17, "neighbours_at_the_top_Å": "B 2.00, N 2.23, B 2.33, N 2.33, B 2.39", "next_site_eV": 1.81, "neighbours_there_Å": "B 2.16, N 2.18, N 2.19, B 2.20, B 2.29, B 2.29", "guest_moves_Å": 2.4, "film's_largest_move_Å": 1.3, "lesser_sites_passed": 1}, {"top_eV": 2.74, "neighbours_at_the_top_Å": "N 2.13, B 2.16, N 2.17, B 2.26, B 2.29", "next_site_eV": 1.46, "neighbours_there_Å": "B 2.09, B 2.11, N 2.22, N 2.23, B 2.28, N 2.54", "guest_moves_Å": 4.0, "film's_largest_move_Å": 0.4, "lesser_sites_passed": 3}, {"top_eV": 2.74, "neighbours_at_the_top_Å": "N 2.07, B 2.12, N 2.19, B 2.24, N 2.47", "next_site_eV": 1.83, "neighbours_there_Å": "B 2.09, N 2.09, N 2.12", "guest_moves_Å": 4.1, "film's_largest_move_Å": 0.4, "lesser_sites_passed": 1}], "film's_bonds_changed_at_the_end": {"broken": {"B–N": 3}, "made": {"B–N": 3}}, "lasting_change_in_the_film_eV": -0.6}}, "cell 2": {"search": "369 pulls and 19 bands met 125 sites and 31 converged saddles, in 16,566 force calls, of which the last 4,138 gained little or nothing.", "r²SCAN": {"lowest_site": {"film's_bonds_changed": {"broken": {"B–N": 2}, "made": {"B–N": 2}}, "neighbours_Å": "B 2.04, N 2.04, N 2.13, B 2.26, B 2.35, N 2.36", "guest's_Bader_charge_e": 0.1, "cell's_moment_μB": 1.0, "guest's_Hirshfeld_moment_μB": 0.65, "lowest_empty_level": {"over_the_film's_valence_edge_eV": 1.35, "share_on_the_guest": 0.53}, "film's_strain_energy_eV": 1.16, "atoms_within_3.6_Å_of_the_guest_xyz": "B -1.03 -1.58 -0.77; N 0.28 -1.11 1.69; N -0.37 0.94 -1.88; B -0.99 -0.50 1.97; B -1.75 0.47 -1.49; N -0.75 0.96 2.01; N -1.93 -1.02 -1.71; B 0.17 2.37 -1.89; B -1.38 2.19 1.58; B 0.38 -2.48 1.79; B 0.36 0.37 -3.07; N -0.75 -3.01 -0.54; B 0.38 1.38 2.87; B 0.71 -3.21 -0.51; N -2.17 -1.34 2.21; N -2.93 1.32 -1.08; N 1.61 2.57 -1.52; N 1.57 2.09 2.29; B -3.25 1.18 0.35; N 1.27 -3.18 0.80"}, "highest_top": {"distance_from_the_lowest_site_Å": 6.6, "film's_bonds_changed_since_then": {"made": {"B–N": 1}}, "neighbours_Å": "N 2.08, N 2.14, B 2.17, B 2.26, B 2.27, N 2.54", "guest's_Bader_charge_e": 0.11, "cell's_moment_μB": 1.0, "guest's_Hirshfeld_moment_μB": 0.57, "highest_filled_level": {"over_the_film's_valence_edge_eV": 0.71, "share_on_the_guest": 0.36}, "lowest_empty_level": {"over_the_film's_valence_edge_eV": 1.64, "share_on_the_guest": 0.41}, "film's_strain_energy_eV": -1.84, "atoms_within_3.6_Å_of_the_guest_xyz": "N -0.68 -0.69 -1.84; N -1.24 0.14 1.74; B 0.10 -0.56 2.09; B -0.26 -1.95 -1.11; B 0.98 1.60 1.28; B 0.52 0.04 -2.36; N 1.27 0.29 2.07; N 0.86 1.39 -1.95; B -1.27 1.61 1.68; N 1.90 2.11 0.24; B -2.52 -0.48 1.47; N 1.18 -2.38 -1.30; B 2.01 1.90 -1.14; N -0.08 2.35 1.86; B -2.02 -0.58 -2.37; N -1.36 -2.91 -0.81; N 0.03 -1.87 2.75; B -1.67 -2.91 0.61; N -2.59 -1.93 1.20; B 0.17 -3.03 1.86; B 0.23 2.63 -2.42; N 1.28 -0.80 -3.25"}, "hops": [{"top_eV": 1.97, "neighbours_at_the_top_Å": "B 2.18, B 2.18, B 2.19, N 2.28", "next_site_eV": 0.54, "neighbours_there_Å": "B 2.03, N 2.12, N 2.34, N 2.40, B 2.78", "guest_moves_Å": 3.8, "film's_largest_move_Å": 1.2, "lesser_sites_passed": 4}, {"top_eV": 2.19, "neighbours_at_the_top_Å": "N 2.09, N 2.13, B 2.28, B 2.37, N 2.45", "next_site_eV": 0.87, "neighbours_there_Å": "N 2.08, B 2.12, N 2.15, B 2.20", "guest_moves_Å": 2.8, "film's_largest_move_Å": 0.8, "lesser_sites_passed": 3}, {"top_eV": 2.24, "neighbours_at_the_top_Å": "N 2.08, N 2.14, B 2.17, B 2.26, B 2.27, N 2.54", "next_site_eV": 0.81, "neighbours_there_Å": "N 2.16, N 2.17, B 2.25, B 2.31, N 2.35, B 2.39", "guest_moves_Å": 4.9, "film's_largest_move_Å": 0.4, "lesser_sites_passed": 4}, {"top_eV": 2.15, "neighbours_at_the_top_Å": "B 2.23, N 2.24, B 2.25, B 2.30, B 2.34, N 2.36", "next_site_eV": 1.06, "neighbours_there_Å": "B 2.08, N 2.15, N 2.28, N 2.28, B 2.46, N 2.52", "guest_moves_Å": 4.0, "film's_largest_move_Å": 0.4, "lesser_sites_passed": 3}, {"top_eV": 1.72, "neighbours_at_the_top_Å": "N 2.09, B 2.10, B 2.30, B 2.82", "next_site_eV": 0.15, "neighbours_there_Å": "N 2.14, N 2.15, B 2.20, B 2.23, B 2.35, N 2.56", "guest_moves_Å": 2.5, "film's_largest_move_Å": 0.3, "lesser_sites_passed": 1}, {"top_eV": 1.66, "top_is": "the highest point of a pull or a band, as no saddle converged", "next_site_eV": 0.4, "neighbours_there_Å": "B 2.04, B 2.08, N 2.15, N 2.16, B 2.26", "guest_moves_Å": 1.7, "film's_largest_move_Å": 0.4}], "film's_bonds_changed_at_the_end": {"made": {"B–N": 1}}, "lasting_change_in_the_film_eV": 0.0}}, "cell 3": {"search": "9 paths that a learned potential proposed, 567 pulls (153 of them drawing together atoms of the film that had lost a bond) and 18 bands met 365 sites and 67 converged saddles, in 36,876 force calls, of which the last 4,566 gained little or nothing.", "r²SCAN": {"lowest_site": {"film's_bonds_changed": {"broken": {"B–N": 10}, "made": {"B–N": 11}}, "neighbours_Å": "B 1.99, N 2.01, B 2.08, N 2.18, N 2.33", "guest's_Bader_charge_e": -0.0, "cell's_moment_μB": 1.0, "guest's_Hirshfeld_moment_μB": 0.56, "highest_filled_level": {"over_the_film's_valence_edge_eV": 0.26, "share_on_the_guest": 0.37}, "lowest_empty_level": {"over_the_film's_valence_edge_eV": 1.44, "share_on_the_guest": 0.45}, "film's_strain_energy_eV": -1.53}, "highest_top": {"distance_from_the_lowest_site_Å": 1.7, "film's_bonds_changed_since_then": {"broken": {"B–N": 2}, "made": {"B–N": 5}}, "neighbours_Å": "N 2.00, N 2.12, B 2.15, B 2.18, B 2.21, N 2.35", "guest's_Bader_charge_e": 0.11, "cell's_moment_μB": 1.0, "guest's_Hirshfeld_moment_μB": 0.65, "highest_filled_level": {"over_the_film's_valence_edge_eV": -0.12, "share_on_the_guest": 0.25}, "lowest_empty_level": {"over_the_film's_valence_edge_eV": 0.95, "share_on_the_guest": 0.53}, "film's_strain_energy_eV": -1.52, "atoms_within_3.6_Å_of_the_guest_xyz": "N 1.45 -1.30 0.42; N -1.36 1.62 -0.07; B -0.20 1.87 1.04; B -2.09 0.41 0.44; B -0.74 1.37 -1.58; N 0.16 0.44 -2.31; B 1.00 -1.59 1.75; B 2.43 -1.04 -0.56; B 1.59 0.04 -2.34; N 2.63 0.30 -1.29; N -2.35 0.27 1.86; N -0.49 1.67 2.51; N 0.88 2.84 0.71; B -0.83 -0.47 -2.99; N -0.16 -2.50 2.16; B -2.78 -1.80 -0.42; N -2.01 -2.65 0.40; B -1.47 0.69 2.93; N -3.42 -0.48 -0.01; N 1.64 -0.95 2.92; B -1.61 -2.51 1.88"}, "hops": [{"top_eV": 2.47, "top_is": "the highest point of a pull or a band, as no saddle converged", "neighbours_at_the_top_Å": "B 1.98, N 2.10, N 2.15, B 2.21, N 2.38", "next_site_eV": 0.87, "neighbours_there_Å": "B 1.98, N 2.10, B 2.15, N 2.18, N 2.25", "guest_moves_Å": 0.3, "film's_largest_move_Å": 0.8, "lesser_sites_passed": 2}, {"top_eV": 2.59, "neighbours_at_the_top_Å": "B 2.07, N 2.12, N 2.15, N 2.22, B 2.58", "next_site_eV": 0.31, "neighbours_there_Å": "B 1.98, N 2.01, B 2.09, N 2.19, N 2.33", "guest_moves_Å": 0.3, "film's_largest_move_Å": 0.8, "lesser_sites_passed": 3}, {"top_eV": 1.96, "top_is": "the highest point of a pull or a band, as no saddle converged", "neighbours_at_the_top_Å": "B 2.01, B 2.02, N 2.04, N 2.13, N 2.26, B 2.28", "next_site_eV": 0.43, "neighbours_there_Å": "B 1.98, N 2.02, B 2.10, N 2.17, N 2.36", "guest_moves_Å": 0.1, "film's_largest_move_Å": 0.9, "lesser_sites_passed": 1}, {"neighbours_at_the_top_Å": "N 2.00, N 2.12, B 2.15, B 2.18, B 2.21, N 2.35", "next_site_eV": 0.69, "neighbours_there_Å": "B 2.00, N 2.13, N 2.16, N 2.23, B 2.25, B 2.28", "guest_moves_Å": 3.1, "film's_largest_move_Å": 1.6, "lesser_sites_passed": 4}, {"top_eV": 2.43, "neighbours_at_the_top_Å": "N 2.07, B 2.08, N 2.55", "next_site_eV": 0.51, "neighbours_there_Å": "B 1.90, N 2.15, N 2.19, N 2.36", "guest_moves_Å": 2.7, "film's_largest_move_Å": 1.1, "lesser_sites_passed": 1}, {"top_eV": 2.77, "neighbours_at_the_top_Å": "B 1.99, N 2.00", "next_site_eV": 2.22, "neighbours_there_Å": "N 2.06, N 2.13, B 2.18, B 2.23, B 2.30, N 2.31", "guest_moves_Å": 7.2, "film's_largest_move_Å": 1.0, "lesser_sites_passed": 13}], "film's_bonds_changed_at_the_end": {"broken": {"B–N": 3}, "made": {"B–N": 5}}, "lasting_change_in_the_film_eV": 1.05}}}, "doubts": ["Some of these results are doubtful; see the notes after them."], "notes_on_the_results": {"doubts": ["The search in cell 1 was still finding lower chains or sites near its end.", "In cell 3 the guest leaves the film damaged, so a lower way probably exists, which may be a collective one."]}, "run_times": ["further relaxations at one charge, in r²SCAN at the searches' cutoff, in our DFT code, 3 runs (133 atoms): 122 to 198 s each on one H100.", "a stretch of the search for hops, in r²SCAN at the searches' cutoff, in our DFT code, 11 runs (133 atoms): 200 to 4,237 s each on one H100.", "searches for saddles and their ends with a learned potential, and not DFT, 6 runs (133 atoms): 235 to 475 s each on one shared H100.", "saddles from proposed paths, in r²SCAN at the searches' cutoff, in our DFT code, 3 runs (133 atoms): 141 to 429 s each on one H100.", "bands that could complete a lower chain, in r²SCAN at the searches' cutoff, in our DFT code, 4 runs (133 atoms): 77 to 141 s each on one H100.", "relaxations of the film with the guest taken out, in r²SCAN at the searches' cutoff, in our DFT code, 4 runs (132 atoms): 374 to 749 s each on 4 vCPUs (AMD EPYC 9755).", "single points in r²SCAN, with the search for lower states, in our DFT code, 13 runs (132 to 133 atoms): 85 to 483 s each on 8 vCPUs (AMD EPYC 9755).", "single points in r²SCAN, then r²SCAN+rVV10, then PBEsol, with the search for lower states, in our DFT code, 9 runs (133 atoms): 139 to 300 s each on 8 vCPUs (AMD EPYC 9755).", "single points in HSE06, then DD-PBE0, with the search for lower states, in our DFT code, 9 runs (133 atoms): 23 to 36 s each on one H100."]}